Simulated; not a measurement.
{"material": "Au(111) on GeO₂(110) (rutile structure)", "family": "metal films on oxides and halides", "design": {"metal": "Au(111)", "substrate": "r-GeO2(110)"}, "interface": "Au(111) on GeO₂(110) (rutile structure)", "metal_structure": "fcc", "model": "A clean film on a clean face, at 0 K. It is strained to a common cell with at least six of its atoms to a layer, and never to a smaller one or a multiple of that, even where the two lattices match, so it usually meets the face at many different sites. The work of adhesion is the work to part them, or twice the metal's surface energy if that is less. The contact angle follows from it by the Young–Dupré equation.", "method": "r²SCAN+rVV10 with PAW at 450 eV, in the DFT code. The learned potential PET-MAD searched for the face's reconstruction and the film's placing, and DFT relaxed the lowest that it found, with the ceramic's lower half held and the film's outer layers rigid. There is no dipole correction. The ceramic's surface energy is the mean for slabs of six and of seven layers, which give 1.44 and 1.45 J/m², by r²SCAN+rVV10, with its own PAW datasets and a smooth cutoff centred on 540 eV. Those two had every atom free, 0.05 eV of smearing and a dipole correction. Each material's crystal, the ceramic's surface energy, the metal's and an insulator's band edges were calculated once beforehand, and aren't among this design's timed runs. The crystals and edges are from the DFT code, and a surface energy whose method isn't given above is from the DFT code.", "check_against_measurements": {"summary": "The work of adhesion was compared with published wetting, mostly read at second hand (Harding 1970, Ogino 1973, Li 1992, Gladkikh 2015, and others). Nearly all is of liquid drops, whose works were divided by 0.78, the median ratio of the liquids' measured tensions to the calculated surface energies. On 46 pairs, changes were 0.73 J/m² off, against 0.84 for predicting none, but changes of substrate alone were no better than predicting none, and Fe, Co and Ni on silica came out about 1 J/m² too low. So the least change is supported only for a change of metal. A single contact angle, fitted to all pairs, does better, at 0.60. Pairs that reacted in the laboratory were left out, though some are allowed here, such as Ti on MgO. The angle was not scored, and the height and the barrier are unchecked. Three pairs that were found later, on Y₂O₃ and BaTiO₃, were missed by 0.4 to 0.6 J/m², and leave those figures nearly as they are. Only 16 of the listed crystals were compared, so the rest are unchecked, as are films of Sb, Bi and compounds.", "properties": {"work of adhesion": {"bar": "missed, with an error in a change of 0.73 J/m² where at most 0.45 was allowed, and 73% of signs right where 80% were needed", "least_change_taken_as_resolved": "0.8 J/m²"}}, "failed": {"a work of adhesion's change between two substrates": "an error in a change of 0.68 J/m², against a bar of 0.45 and 0.60 for predicting no change"}}, "warnings": ["A barrier below about 1 eV may be no barrier at all, since r²SCAN's Fermi level stops near its own conduction edge, which lies up to 0.8 eV below HSE06's."], "caution": "Some of these results are doubtful; see the notes after them.", "work_of_adhesion_J_per_m2": 0.74, "work_to_part_J_per_m2": 0.74, "work_to_part_before_sides_relax_J_per_m2": 1.17, "work_to_part_by_PET_MAD_J_per_m2": 0.17, "given_back_as_sides_relax_J_per_m2": {"film": 0.13, "ceramic": 0.3}, "contact_angle_degrees": 113, "metal_surface_energy_J_per_m2": 1.22, "ceramic_surface_energy_mean_of_both_faces_J_per_m2": 1.44, "first_layer_above_highest_ceramic_atom_angstrom": 2.07, "first_layer_to_nearest_ceramic_atom": {"Au–O": {"least_angstrom": 2.28, "mean_angstrom": 2.82, "film_atoms": 15, "film_atoms_near_the_least": 5, "near_means_within_angstrom": 0.35}, "Au–Ge": {"least_angstrom": 2.61, "mean_angstrom": 3.49, "film_atoms": 15, "film_atoms_near_the_least": 2, "near_means_within_angstrom": 0.35}}, "in_the_top_angstrom_of_a_cell_of_the_bare_face": "1 O", "area_angstrom2": 107.0, "film_principal_strains": [0.0353, -0.0532], "angle_as_laid_between_film_shortest_in_plane_bond_and_face_shortest_repeat_degrees": 17.2, "k_mesh": [3, 2, 1], "electron_barrier_with_HSE06_edges_eV": 0.57, "ceramic_HSE06_gap_on_its_mesh_eV": 3.82, "barrier_range_over_the_middle_atoms_eV": 2.05, "barrier_definition": "The bulk's HSE06 conduction edge, lined up on the electrostatic potential at the slab's middle atoms, less the slab's r²SCAN+rVV10 Fermi level. The range is the span of those atoms' line-ups. That span is between single sites of a thin, relaxed slab, and isn't the mean's error. In 173 test designs the innermost atoms alone moved the mean by at most about 0.25 eV.", "bulk_HSE06_and_r2SCAN_edges_seconds_on_16_CPUs": 10, "structure_relaxed_by_PET_MAD": {"cell_angstrom": [[-6.219, 5.737, 0.0], [-6.219, -11.474, 0.0], [0.0, 0.0, 29.609]], "elements": ["O", "O", "O", "O", "O", "O", "Ge", "Ge", "Ge", "Ge", "Ge", "Ge", "O", "O", "O", "O", "O", "O", "O", "O", "O", "O", "O", "O", "Ge", "Ge", "Ge", "Ge", "Ge", "Ge", "O", "O", "O", "O", "O", "O", "O", "O", "O", "O", "O", "O", "Ge", "Ge", "Ge", "Ge", "Ge", "Ge", "O", "O", "O", "O", "O", "O", "O", "O", "O", "O", "O", "O", "Ge", "Ge", "Ge", "Ge", "Ge", "Ge", "O", "O", "O", "O", "O", "O", "O", "O", "O", "O", "O", "O", "Ge", "Ge", "Ge", "Ge", "Ge", "Ge", "O", "O", "O", "O", "O", "O", "O", "O", "O", "O", "O", "O", "Ge", "Ge", "Ge", "Ge", "Ge", "Ge", "O", "O", "O", "O", "O", "O", "Au", "Au", "Au", "Au", "Au", "Au", "Au", "Au", "Au", "Au", "Au", "Au", "Au", "Au", "Au", "Au", "Au", "Au", "Au", "Au", "Au", "Au", "Au", "Au", "Au", "Au", "Au", "Au", "Au", "Au", "Au", "Au", "Au", "Au", "Au", "Au", "Au", "Au", "Au", "Au", "Au", "Au", "Au", "Au", "Au", "Au", "Au", "Au", "Au", "Au", "Au", "Au", "Au", "Au", "Au", "Au", "Au", "Au", "Au", "Au"], "positions_angstrom": [[-3.109, 2.868, 5.5], [-9.328, -5.738, 5.5], [-9.328, -2.87, 5.5], [-3.109, -0.001, 5.5], [-9.328, -0.001, 5.5], [-3.109, -2.87, 5.5], [-9.328, -7.172, 6.576], [-9.328, -4.304, 6.576], [-9.328, -1.435, 6.576], [-3.109, 1.434, 6.576], [-3.109, -4.304, 6.576], [-3.109, -1.435, 6.576], [-5.066, 4.302, 6.584], [-11.286, -4.303, 6.584], [-5.066, -7.172, 6.584], [-5.066, 1.434, 6.584], [-5.066, -4.303, 6.584], [-5.066, -1.435, 6.584], [-7.372, -7.172, 6.583], [-7.372, -4.303, 6.583], [-7.372, -1.435, 6.583], [-7.372, -10.041, 6.583], [-7.372, 1.434, 6.583], [-1.152, -1.435, 6.583], [-6.219, -8.606, 6.834], [-6.219, -5.738, 6.834], [-6.219, -2.869, 6.834], [-6.219, 5.737, 6.834], [-6.219, -0.0, 6.834], [-6.219, 2.868, 6.834], [-3.11, 2.868, 7.942], [-9.329, -5.738, 7.942], [-9.329, -2.869, 7.942], [-3.11, -0.0, 7.942], [-9.329, -0.0, 7.942], [-3.11, -2.869, 7.942], [-6.219, -8.606, 8.642], [-6.219, -5.737, 8.642], [-6.219, -2.869, 8.642], [-6.219, 5.737, 8.642], [-6.219, -0.0, 8.642], [-6.219, 2.868, 8.642], [-6.219, -7.172, 9.844], [-6.219, -4.303, 9.844], [-6.219, -1.434, 9.844], [-6.219, -10.04, 9.844], [-6.219, 1.434, 9.844], [-6.219, 4.303, 9.844], [-8.12, -7.172, 9.844], [-8.12, -4.303, 9.844], [-8.12, -1.434, 9.844], [-1.901, 1.434, 9.844], [-8.12, 1.434, 9.844], [-1.901, -1.434, 9.844], [-10.537, -7.172, 9.844], [-10.537, -4.303, 9.844], [-4.318, -7.172, 9.844], [-4.318, 1.434, 9.844], [-4.318, -4.303, 9.844], [-4.318, -1.434, 9.844], [-3.11, 2.869, 9.844], [-9.329, -5.737, 9.844], [-9.329, -2.869, 9.844], [-3.11, 0.0, 9.844], [-3.11, -5.737, 9.844], [-3.11, -2.869, 9.844], [-6.219, -8.606, 11.06], [-6.218, -5.736, 11.062], [-6.218, -2.867, 11.065], [-6.221, 5.737, 11.063], [-6.219, 0.0, 11.063], [-6.22, 2.868, 11.065], [-3.112, 2.868, 11.776], [-9.329, -5.736, 11.774], [-9.327, -2.867, 11.776], [-3.111, 0.001, 11.784], [-9.328, 0.0, 11.783], [-3.11, -2.868, 11.788], [-9.327, -7.171, 13.094], [-9.33, -4.303, 13.094], [-9.332, -1.437, 13.101], [-3.106, 1.438, 13.102], [-3.112, -4.306, 13.099], [-3.108, -1.431, 13.1], [-5.064, 4.304, 13.135], [-11.283, -4.3, 13.13], [-5.064, -7.17, 13.131], [-5.064, 1.432, 13.144], [-5.064, -4.302, 13.138], [-5.062, -1.433, 13.139], [-7.373, -7.174, 13.131], [-7.373, -4.302, 13.136], [-7.374, -1.431, 13.146], [-7.373, -10.04, 13.134], [-7.376, 1.435, 13.141], [-1.155, -1.434, 13.141], [-6.219, -8.606, 12.862], [-6.222, -5.738, 12.867], [-6.221, -2.868, 12.872], [-6.217, 5.738, 12.868], [-6.22, -0.0, 12.867], [-6.218, 2.868, 12.872], [-3.105, 2.87, 14.216], [-9.326, -5.737, 14.21], [-9.331, -2.869, 14.214], [-3.101, -0.001, 14.224], [-9.337, 0.002, 14.223], [-3.11, -2.868, 14.225], [-8.095, -1.731, 16.848], [-10.196, 0.151, 16.787], [-11.053, -2.516, 16.831], [-11.907, -5.168, 16.812], [-12.708, -7.837, 16.791], [-7.283, 0.954, 16.819], [-12.256, 2.098, 16.791], [-13.082, -0.561, 16.813], [-13.944, -3.219, 16.834], [-14.784, -5.906, 16.791], [-9.377, 2.855, 16.773], [-8.951, -4.399, 16.873], [-9.824, -7.062, 16.871], [-16.874, -4.006, 16.841], [-11.455, 4.776, 16.811], [-6.874, -0.606, 19.314], [-8.951, 1.31, 19.252], [-9.768, -1.375, 19.279], [-10.611, -4.054, 19.3], [-11.46, -6.722, 19.308], [-12.286, -9.396, 19.313], [-11.007, 3.222, 19.274], [-11.826, 0.539, 19.285], [-12.678, -2.139, 19.308], [-13.532, -4.816, 19.288], [-14.36, -7.488, 19.248], [-7.684, -3.289, 19.307], [-14.741, -0.222, 19.3], [-15.592, -2.89, 19.297], [-16.419, -5.568, 19.285], [-5.624, 0.542, 21.741], [-7.697, 2.455, 21.741], [-8.526, -0.223, 21.741], [-9.355, -2.9, 21.741], [-10.185, -5.577, 21.741], [-11.014, -8.255, 21.741], [-9.77, 4.367, 21.741], [-10.599, 1.69, 21.741], [-11.428, -0.988, 21.741], [-12.258, -3.665, 21.741], [-13.087, -6.342, 21.741], [-12.672, 3.602, 21.741], [-13.502, 0.925, 21.741], [-14.331, -1.752, 21.741], [-15.16, -4.43, 21.741], [-8.111, -1.752, 24.109], [-10.185, 0.16, 24.109], [-11.014, -2.517, 24.109], [-11.843, -5.195, 24.109], [-12.672, -7.872, 24.109], [-7.282, 0.925, 24.109], [-12.258, 2.072, 24.109], [-13.087, -0.605, 24.109], [-13.916, -3.282, 24.109], [-14.745, -5.96, 24.109], [-9.355, 2.837, 24.109], [-8.941, -4.43, 24.109], [-9.77, -7.107, 24.109], [-16.818, -4.047, 24.109], [-11.428, 4.75, 24.109]]}, "structure_relaxed_by_DFT": {"cell_angstrom": [[-6.219, 5.737, 0.0], [-6.219, -11.474, 0.0], [0.0, 0.0, 29.609]], "elements": ["O", "O", "O", "O", "O", "O", "Ge", "Ge", "Ge", "Ge", "Ge", "Ge", "O", "O", "O", "O", "O", "O", "O", "O", "O", "O", "O", "O", "Ge", "Ge", "Ge", "Ge", "Ge", "Ge", "O", "O", "O", "O", "O", "O", "O", "O", "O", "O", "O", "O", "Ge", "Ge", "Ge", "Ge", "Ge", "Ge", "O", "O", "O", "O", "O", "O", "O", "O", "O", "O", "O", "O", "Ge", "Ge", "Ge", "Ge", "Ge", "Ge", "O", "O", "O", "O", "O", "O", "O", "O", "O", "O", "O", "O", "Ge", "Ge", "Ge", "Ge", "Ge", "Ge", "O", "O", "O", "O", "O", "O", "O", "O", "O", "O", "O", "O", "Ge", "Ge", "Ge", "Ge", "Ge", "Ge", "O", "O", "O", "O", "O", "O", "Au", "Au", "Au", "Au", "Au", "Au", "Au", "Au", "Au", "Au", "Au", "Au", "Au", "Au", "Au", "Au", "Au", "Au", "Au", "Au", "Au", "Au", "Au", "Au", "Au", "Au", "Au", "Au", "Au", "Au", "Au", "Au", "Au", "Au", "Au", "Au", "Au", "Au", "Au", "Au", "Au", "Au", "Au", "Au", "Au", "Au", "Au", "Au", "Au", "Au", "Au", "Au", "Au", "Au", "Au", "Au", "Au", "Au", "Au", "Au"], "positions_angstrom": [[-3.109, 2.868, 5.5], [-9.328, -5.738, 5.5], [-9.328, -2.87, 5.5], [-3.109, -0.001, 5.5], [-9.328, -0.001, 5.5], [-3.109, -2.87, 5.5], [-9.328, -7.172, 6.576], [-9.328, -4.304, 6.576], [-9.328, -1.435, 6.576], [-3.109, 1.434, 6.576], [-3.109, -4.304, 6.576], [-3.109, -1.435, 6.576], [-5.066, 4.302, 6.584], [-11.286, -4.303, 6.584], [-5.066, -7.172, 6.584], [-5.066, 1.434, 6.584], [-5.066, -4.303, 6.584], [-5.066, -1.435, 6.584], [-7.372, -7.172, 6.583], [-7.372, -4.303, 6.583], [-7.372, -1.435, 6.583], [-7.372, -10.041, 6.583], [-7.372, 1.434, 6.583], [-1.152, -1.435, 6.583], [-6.219, -8.606, 6.834], [-6.219, -5.738, 6.834], [-6.219, -2.869, 6.834], [-6.219, 5.737, 6.834], [-6.219, -0.0, 6.834], [-6.219, 2.868, 6.834], [-3.11, 2.868, 7.942], [-9.329, -5.738, 7.942], [-9.329, -2.869, 7.942], [-3.11, -0.0, 7.942], [-9.329, -0.0, 7.942], [-3.11, -2.869, 7.942], [-6.219, -8.606, 8.642], [-6.219, -5.737, 8.642], [-6.219, -2.869, 8.642], [-6.219, 5.737, 8.642], [-6.219, -0.0, 8.642], [-6.219, 2.868, 8.642], [-6.219, -7.172, 9.844], [-6.219, -4.303, 9.844], [-6.219, -1.434, 9.844], [-6.219, -10.04, 9.844], [-6.219, 1.434, 9.844], [-6.219, 4.303, 9.844], [-8.12, -7.172, 9.844], [-8.12, -4.303, 9.844], [-8.12, -1.434, 9.844], [-1.901, 1.434, 9.844], [-8.12, 1.434, 9.844], [-1.901, -1.434, 9.844], [-10.537, -7.172, 9.844], [-10.537, -4.303, 9.844], [-4.318, -7.172, 9.844], [-4.318, 1.434, 9.844], [-4.318, -4.303, 9.844], [-4.318, -1.434, 9.844], [-3.11, 2.869, 9.844], [-9.329, -5.737, 9.844], [-9.329, -2.869, 9.844], [-3.11, 0.0, 9.844], [-3.11, -5.737, 9.844], [-3.11, -2.869, 9.844], [-6.217, -8.612, 11.026], [-6.219, -5.764, 11.051], [-6.218, -2.852, 11.083], [-6.22, 5.731, 11.076], [-6.222, 0.022, 11.033], [-6.221, 2.863, 11.044], [-3.127, 2.859, 11.741], [-9.354, -5.757, 11.735], [-9.339, -2.863, 11.737], [-3.1, 0.012, 11.74], [-9.304, -0.008, 11.74], [-3.086, -2.865, 11.737], [-9.328, -7.188, 13.026], [-9.307, -4.314, 13.008], [-9.317, -1.444, 13.035], [-3.098, 1.44, 13.031], [-3.141, -4.314, 13.007], [-3.122, -1.426, 13.008], [-5.047, 4.269, 13.074], [-11.246, -4.286, 13.031], [-5.046, -7.201, 13.069], [-5.056, 1.44, 13.09], [-5.027, -4.348, 12.956], [-5.031, -1.372, 13.03], [-7.4, -7.218, 13.017], [-7.419, -4.338, 12.955], [-7.398, -1.379, 13.07], [-7.384, -10.02, 13.044], [-7.394, 1.441, 13.097], [-1.178, -1.452, 13.074], [-6.205, -8.613, 12.831], [-6.233, -5.747, 12.929], [-6.214, -2.878, 13.126], [-6.206, 5.737, 12.981], [-6.223, 0.005, 12.84], [-6.229, 2.866, 12.86], [-3.1, 2.856, 14.177], [-9.33, -5.761, 14.151], [-9.301, -2.889, 14.16], [-3.076, 0.006, 14.151], [-9.356, 0.007, 14.164], [-3.15, -2.864, 14.133], [-8.034, -1.391, 16.425], [-10.229, 0.388, 16.353], [-11.171, -2.321, 16.298], [-12.118, -4.914, 15.931], [-12.758, -7.544, 16.221], [-7.246, 1.269, 16.334], [-12.283, 2.523, 15.715], [-12.936, -0.145, 15.811], [-13.961, -2.747, 16.295], [-14.839, -5.562, 16.376], [-9.388, 3.117, 16.396], [-8.882, -4.052, 16.43], [-9.957, -6.642, 16.423], [-16.92, -3.656, 16.372], [-11.459, 5.087, 16.295], [-6.84, -0.431, 18.751], [-8.96, 1.432, 18.698], [-9.774, -1.275, 18.683], [-10.619, -3.939, 18.648], [-11.463, -6.558, 18.719], [-12.268, -9.217, 18.733], [-11.034, 3.351, 18.637], [-11.836, 0.681, 18.593], [-12.663, -1.979, 18.701], [-13.498, -4.644, 18.646], [-14.35, -7.333, 18.683], [-7.618, -3.127, 18.71], [-14.667, -0.046, 18.649], [-15.554, -2.702, 18.686], [-16.405, -5.407, 18.713], [-5.573, 0.578, 21.058], [-7.646, 2.49, 21.058], [-8.475, -0.187, 21.058], [-9.304, -2.864, 21.058], [-10.134, -5.542, 21.058], [-10.963, -8.219, 21.058], [-9.719, 4.403, 21.058], [-10.548, 1.725, 21.058], [-11.377, -0.952, 21.058], [-12.206, -3.629, 21.058], [-13.036, -6.307, 21.058], [-12.621, 3.638, 21.058], [-13.45, 0.96, 21.058], [-14.28, -1.717, 21.058], [-15.109, -4.394, 21.058], [-8.06, -1.717, 23.425], [-10.134, 0.196, 23.425], [-10.963, -2.482, 23.425], [-11.792, -5.159, 23.425], [-12.621, -7.837, 23.425], [-7.231, 0.96, 23.425], [-12.206, 2.108, 23.425], [-13.036, -0.569, 23.425], [-13.865, -3.247, 23.425], [-14.694, -5.924, 23.425], [-9.304, 2.873, 23.425], [-8.89, -4.394, 23.425], [-9.719, -7.072, 23.425], [-16.767, -4.012, 23.425], [-11.377, 4.785, 23.425]]}, "notes_on_the_results": {"warnings": ["The film lies on a thinner slab than the surface energy is for, and wasn't tried on a thicker one."]}, "run_times": ["search of a film's placings with PET-MAD (168 atoms): 78 s on 16 vCPUs (Intel Xeon).", "r²SCAN+rVV10 relaxation of a slab, 5 runs (60 to 168 atoms): 62 to 1,863 s each on 16 vCPUs (AMD EPYC).", "r²SCAN+rVV10 levels of a slab (168 atoms): 153 s on 16 vCPUs (AMD EPYC)."]}